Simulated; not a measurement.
{"formula": "Sc2Nb4In3C3", "space_group": "C2/c", "property": "relaxed structure and formation energy", "method": {"name": "r²SCAN", "program": "dft", "known_error": "On alloys and other crystals with few anions or none in our tests, it missed measured formation enthalpies by 0.05 eV per atom and volumes by 1.5% on average. Its competing phases and elements may have used any of our builds. Put on one zero, their energies agreed within 0.13 meV per atom in nine of ten, but about one magnetic run in fifty ended in another state."}, "notes": ["A learned potential took the relaxation's first steps, and DFT finished it. No distortion of lower symmetry was looked for, except any that an order of spins or orbitals brings, so the crystal may be unstable against one.", "The hull is built from a list of measured and predicted phases of these elements, in the same method. Most of those were relaxed by a learned potential and then loosely by DFT, which in a few left the potential's cell as it was.", "In our tests the cohesive energies of 22 transition metals missed by 0.4 eV per atom on average, and a compound carries its elements' errors in proportion.", "The states at the Fermi level are averaged over about 0.1 eV.", "A label such as Nb1 counts that element's sites, in the structure's order.", "Our list of phases has no other structure of this formula, so none was compared."], "structure": {"cell": {"a": 9.745, "b": 5.628, "c": 14.828, "beta": 102.77}, "sites": [["Sc", "8f", 0.0488, 0.0795, 0.9102], ["Nb", "8f", 0.1093, 0.4083, 0.0775], ["Nb", "8f", 0.228, 0.421, 0.4226], ["In", "4e", 0, 0.559, 0.25], ["In", "8f", 0.1798, 0.0964, 0.252], ["C", "4c", 0.25, 0.25, 0], ["C", "8f", 0.0857, 0.2568, 0.5]], "relaxed_in": "r²SCAN", "before_relaxation": {"source": "a calculated one from the Open Quantum Materials Database", "space_group": "C2/c", "cell": {"a": 9.775, "b": 5.645, "c": 14.899, "beta": 102.72}, "sites": [["Sc", "8f", 0.0496, 0.0802, 0.9109], ["Nb", "8f", 0.1094, 0.4088, 0.0781], ["Nb", "8f", 0.2277, 0.4205, 0.422], ["In", "4e", 0, 0.5609, 0.25], ["In", "8f", 0.1784, 0.0944, 0.2519], ["C", "4c", 0.25, 0.25, 0], ["C", "8f", 0.0855, 0.256, 0.5]]}}, "values": {"formation_energy_eV_per_atom": -0.633, "energy_above_hull_meV_per_atom": 0, "cohesive_energy_eV_per_atom": 5.95, "band_gap_eV": 0.0, "states_at_fermi_level_per_eV_per_atom": 0.45, "unenhanced_sommerfeld_coefficient_mJ_per_K2_per_mol_of_atoms": 1.07, "density_g_per_cm3": 7.05, "volume_Å3_per_atom": 16.52, "magnetic_order": "none", "dimensions_of_bonding": 3, "is_polar": false, "nearest_neighbours_Å": {"Nb–C": 2.16, "Sc–C": 2.29, "Sc–In": 3.06}, "neighbours": {"Sc": "3 C (1 at 2.29, 1 at 2.30 and 1 at 2.32 Å), 8 Nb at 3.05 to 3.30 Å, 3 In (1 at 3.06, 1 at 3.07 and 1 at 3.08 Å) and 1 Sc at 3.15 Å", "Nb1 and Nb2": "3 C at 2.16 to 2.19 Å, 5 Nb at 2.95 to 3.29 Å, 4 Sc at 3.05 to 3.30 Å and 3 In at 3.07 to 3.10 Å", "In1 and In2": "2 Sc at 3.06 to 3.08 Å, 4 Nb at 3.07 to 3.10 Å and 6 In at 3.13 to 3.49 Å", "C1 and C2": "4 Nb at 2.16 to 2.19 Å and 2 Sc at 2.29 to 2.32 Å [CNb₄Sc₂ octahedron, angles 85 to 98°]"}, "lowest_mixture_of_other_formulas": [{"formula": "Nb2InC", "space_group": "P6_3/mmc", "share_of_atoms": 0.381, "formation_energy_eV_per_atom": -0.525, "structure_is_from": "the Materials Project"}, {"formula": "Nb6C5", "space_group": "C2/m", "share_of_atoms": 0.262, "formation_energy_eV_per_atom": -0.699, "structure_is_from": "the Materials Project"}, {"formula": "ScIn2", "space_group": "Cmmm", "share_of_atoms": 0.179, "formation_energy_eV_per_atom": -0.467, "structure_is_from": "the Materials Project"}, {"formula": "Sc3InC", "space_group": "Pm-3m", "share_of_atoms": 0.179, "formation_energy_eV_per_atom": -0.812, "structure_is_from": "the Materials Project"}], "energy_above_that_mixture_meV_per_atom": -21}, "notes_on_the_results": {"notes": ["Through its 3 C, Sc shares edges with 1 Sc and 2 Nb, and corners with 1 Sc (Sc–C–Sc 180°) and 8 Nb. Through its 3 C, each Nb shares edges with 1 Sc and 2 Nb, and corners with 4 Sc and 5 Nb (Nb–C–Nb 94 to 180°). That count leaves out In.", "The formation energy is relative to hcp Sc (ferromagnetic in r²SCAN, unlike the real metal; the moments lower that metal by about 40 meV per Sc atom), bcc Nb, tetragonal In and graphite.", "The relaxed crystal is itself among the listed phases, one from OQMD.", "No lower state came from starting with parallel or opposed spins."]}, "run_times": {"relaxation_and_ground_state": ["The learned potential PET-MAD, first guess at the structure, which DFT may not use (24 atoms): 13 s on 4 vCPUs (Intel Xeon).", "r²SCAN single point (24 atoms, 24 k-points, spin-polarised): 56 s on 4 vCPUs (Intel Xeon).", "r²SCAN single point, 12 runs: from 7 s (24 atoms, 100 k-points, light settings) to 48 s (24 atoms, 100 k-points, spin-polarised, light settings) on 16 vCPUs, summing to 5.1 min.", "r²SCAN relaxation (24 atoms, 96 k-points, 5 steps): 36 s on 16 vCPUs (Intel Xeon).", "r²SCAN single point with band energies (24 atoms, 120 k-points, bands at 164 k-points): 34 s on 16 vCPUs (AMD EPYC).", "Together these used 1.8 vCPU-hours."]}}